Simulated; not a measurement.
{"formula": "Nb4GaC2N", "space_group": "P-6m2", "property": "orbital make-up of the electronic states", "method": {"name": "r²SCAN, with Löwdin's projections of the states", "program": "our DFT code", "known_error": "In our tests on 61 crystals, our DFT code and VASP agreed within 0.05 eV on a centre and 1 point on a share nine times in ten, but another choice of orbitals often changes a share by 10 to 60% of itself, and typically moves a centre by 0.1 eV, or by 0.3 for an early metal's d and 0.7 for a metal's p."}, "notes": ["Our DFT code projects the states on free atoms' orbitals, made orthogonal by Löwdin's method, and our own script averages over energy, so counts and shares are approximate.", "A shell's centre is the mean energy of the middle 80% of its filled states, over all its element's atoms, and its marks are the means around their 10% and 90% points. Its count includes its share of the bonds, so a formally empty shell has one too.", "What a shell has below the lowest energy that is counted, as in the 2s bands of N, O and F, is left out, so its count can be short.", "Energies are from the Fermi level, and states are counted down to −12 eV, or −17 for Ga 4s. A shell may have gaps between its marks, so its centre is a mean and needn't be a level. Weight in a distant band can pull a mark far out, and the centre too.", "Densities of states are of both spins, and are converged to about 5%, except beside narrow peaks and in dips. Those at the Fermi level are averaged over about 0.1 eV, so beside a steep edge they take in its tail.", "The rest of the states lies in shells that aren't named, such as most elements' outer s, or in no orbital, as between the atoms. Most metals' empty p shells aren't projected on, so their neighbours' counts and shares take in part of that weight."], "values": {"filled_shells": {"Nb 4d": {"electrons_per_atom": 3.6, "centre_eV": -3.67, "lower_mark_eV": -6.4, "upper_mark_eV": -0.8}, "Ga 4s": {"electrons_per_atom": 1.1, "centre_eV": -6.58, "lower_mark_eV": -9.0, "upper_mark_eV": -3.5}, "Ga 4p": {"electrons_per_atom": 2.1, "centre_eV": -3.1, "lower_mark_eV": -7.3, "upper_mark_eV": -1.4}, "C 2p": {"electrons_per_atom": 3.2, "centre_eV": -5.06, "lower_mark_eV": -6.6, "upper_mark_eV": -3.4}, "N 2p": {"electrons_per_atom": 4.1, "centre_eV": -5.11, "lower_mark_eV": -6.9, "upper_mark_eV": -3.2}}, "states_at_the_fermi_level_per_eV_per_atom": 0.43, "mean_states_per_eV_per_atom_in_ranges_from_the_fermi_level": {"−1.5 to 0 eV": 0.24, "−0.3 to 0 eV": 0.39, "0 to 0.3 eV": 0.38, "0 to 1.5 eV": 0.53}, "shares_at_the_fermi_level_percent": {"Nb 4d": 76, "Ga 4p": 9, "C 2p": 6, "N 2p": 4, "Ga 4s": 1, "the rest": 3}, "states_at_the_fermi_level_per_eV_per_atom_of_its_element": {"Nb 4d": 0.66, "Ga 4s": 0.043, "Ga 4p": 0.3, "C 2p": 0.11, "N 2p": 0.15}}, "structure": {"cell": {"a": 3.145, "c": 12.058}, "sites": [["Nb", "2g", 0, 0, 0.3813], ["Nb", "2h", "1/3", "2/3", 0.1838], ["Ga", "1a", 0, 0, 0], ["C", "2i", "2/3", "1/3", 0.2792], ["N", "1d", "1/3", "2/3", 0.5]], "relaxed_in": "r²SCAN", "starting_structure": "a calculated one from the Open Quantum Materials Database"}, "ground_state": {"method": "r²SCAN", "program": "our DFT code", "energy_above_hull_meV_per_atom": 50, "magnetic_order": "none"}, "notes_on_the_results": {"notes": ["Within 1.5 eV of the Fermi level the density of states, per eV and atom and averaged over about 0.1 eV, is highest (0.68) at the upper end of that range. Within 1.5 eV of the Fermi level it is lowest (0.11) at −0.95 eV."]}, "run_times": {"this_property": ["Our DFT code, r²SCAN single point with density of states (8 atoms, 507 k-points, 3,456-point k-mesh for the density of states): 44 s on 4 vCPUs (AMD EPYC)."]}}